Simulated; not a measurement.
{"formula": "PdCr2S4", "space_group": "Fd-3m", "property": "plasma frequency and Fermi velocity", "method": {"name": "r²SCAN", "program": "The DFT code and BoltzTraP2 26.3.1", "known_error": "In our tests on 28 metals, its plasma frequencies missed the measured ones by 13% in the median and were mostly too high, most of all in the magnets Fe and FeSn, at 1.7 and 2.6 times the measured."}, "notes": ["BoltzTraP2 interpolated the bands from 84 irreducible k-points. The sums over the Fermi surface are at 300 K, without spin–orbit coupling. The plasma frequency is Drude's, unscreened. All electrons are taken to have one mean free path λ, which isn't calculated. Correlations that make electrons heavier are left out.", "These are the figures of the magnetic order that is given, and can change much with that order.", "The remaining notes are on the crystal's structure and ground state.", "Without a U, r²SCAN can turn an insulating sulfide or selenide with moments into a metal, as r²SCAN did GaV₄S₈ in our tests, though most such metals had no gap in HSE06 either.", "r²SCAN can give a metal moments that are too large, or that the real one lacks, and can choose the wrong order."], "structure": {"origin_choice": 2, "cell": {"a": 9.968}, "sites": [["Pd", "8a", 0.125, 0.125, 0.125], ["Cr", "16d", 0.5, 0.5, 0.5], ["S", "32e", 0.261, 0.261, 0.261]], "relaxed_in": "r²SCAN", "starting_structure": "a calculated one from the Alexandria database"}, "values": {"plasma_frequency_eV": 2.78, "rms_fermi_velocity_1e5_m_per_s": 3.58, "resistivity_times_mean_free_path_1e-16_ohm_m2": 24.3, "spin_polarisation_of_current_percent": -4}, "ground_state": {"method": "r²SCAN", "program": "dft", "energy_above_hull_meV_per_atom": 83, "magnetic_order": "ferrimagnetic"}, "notes_on_the_results": {"notes": ["The mean plasma frequency is 1.93 eV for the majority spin and 2.00 eV for the minority spin, which add in squares. In these sums the two spins have 0.27 and 0.14 states per eV and atom, with root-mean-square velocities of 3.03 and 4.48 × 10⁵ m/s. With one relaxation time, the current's spin polarisation is 4%, in favour of the minority spin."]}, "run_times": {"this_property": ["r²SCAN single point with band energies, 5 runs (14 atoms, 7×7×7 k-mesh, spin-polarised): from 10 s (bands at 45 k-points) to 55 s (bands at 320 k-points) on 16 vCPUs (AMD EPYC), summing to 2.4 min.", "BoltzTraP2, band interpolation and Boltzmann transport, 3 runs (14 atoms): from 4 s (11 bands, 20 irreducible k-points) to 5 s (12 bands, 45 irreducible k-points) on 4 vCPUs (AMD EPYC), summing to 13 s.", "Together these used 39 vCPU-minutes."]}}